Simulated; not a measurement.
{"formula": "NbCd3", "space_group": "Pm-3m", "property": "plasma frequency and Fermi velocity", "method": {"name": "r²SCAN", "program": "The DFT code and BoltzTraP2 26.3.1", "known_error": "In our tests on 28 metals, its plasma frequencies missed the measured ones by 13% in the median and were mostly too high, most of all in the magnets Fe and FeSn, at 1.7 and 2.6 times the measured."}, "notes": ["BoltzTraP2 interpolated the bands from 110 irreducible k-points. The sums over the Fermi surface are at 300 K, without spin–orbit coupling. The plasma frequency is Drude's, unscreened. All electrons are taken to have one mean free path λ, which isn't calculated. Correlations that make electrons heavier are left out."], "values": {"plasma_frequency_eV": 3.94, "rms_fermi_velocity_1e5_m_per_s": 5.44, "resistivity_times_mean_free_path_1e-16_ohm_m2": 18.3}, "structure": {"cell": {"a": 4.272}, "sites": [["Nb", "1a", 0, 0, 0], ["Cd", "3c", 0, 0.5, 0.5]], "relaxed_in": "r²SCAN", "starting_structure": "a measured one from the Crystallography Open Database"}, "ground_state": {"method": "r²SCAN", "program": "dft", "energy_above_hull_meV_per_atom": 105, "magnetic_order": "none"}, "notes_on_the_results": {"notes": ["On their own k-mesh, these sums have 0.39 states per eV and atom at the Fermi level."]}, "run_times": {"this_property": ["r²SCAN single point with band energies, 3 runs (4 atoms, 9×9×9 k-mesh): from 6 s (bands at 56 k-points) to 11 s (bands at 320 k-points) on 4 vCPUs (AMD EPYC), summing to 25 s.", "BoltzTraP2, band interpolation and Boltzmann transport, 2 runs (4 atoms, 4 bands): 7 s (110 irreducible k-points) and 9 s (56 irreducible k-points) on 4 vCPUs (AMD EPYC).", "Together these used 2.7 vCPU-minutes."]}}